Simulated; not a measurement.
{"formula": "LiEu2(CN2)Br3", "space_group": "Fd-3m", "property": "orbital make-up of the electronic states", "method": {"name": "r²SCAN, with Löwdin's projections of the states", "program": "our DFT code", "known_error": "In our tests on 61 crystals, our DFT code and VASP agreed within 0.05 eV on a centre and 1 point on a share nine times in ten, but another choice of orbitals often changes a share by 10 to 60% of itself, and typically moves a centre by 0.1 eV, or by 0.3 for an early metal's d and 0.7 for a metal's p."}, "notes": ["Our DFT code projects the states on free atoms' orbitals, made orthogonal by Löwdin's method, and our own script averages over energy, so counts and shares are approximate.", "A shell's centre is the mean energy of the middle 80% of its filled states, over all its element's atoms, and its marks are the means around their 10% and 90% points. Its count includes its share of the bonds, so a formally empty shell has one too.", "What a shell has below the lowest energy that is counted, as in the 2s bands of N, O and F, is left out, so its count can be short.", "Energies are from the valence-band top, and states are counted down to −12 eV. A shell may have gaps between its marks, so its centre is a mean and needn't be a level. Weight in a distant band can pull a mark far out, and the centre too.", "The shares of the highest filled and the lowest empty state are means over any states that are degenerate with them. Those within 0.3 eV can differ, since a flatter band nearby can outweigh that state.", "The rest of the states lies in shells that aren't named, such as most elements' outer s, or in no orbital, as between the atoms. Most metals' empty p shells aren't projected on, so their neighbours' counts and shares take in part of that weight.", "The d shell of Eu is wide enough to take in part of the neighbours' states, so its weight in the filled states can be too high.", "These states are calculated without spin–orbit coupling, which would split Br 4p and Eu 4f.", "The remaining notes are on the crystal's structure and ground state.", "r²SCAN can make the volume of a compound of divalent Eu 5% too small.", "r²SCAN puts europium's filled 4f states too high, so the real gap may be much wider than r²SCAN's.", "r²SCAN can choose the wrong magnetic order, or give one to a crystal that really has none."], "values": {"filled_shells": {"Eu 5d": {"electrons_per_atom": 0.9, "centre_eV": -5.71, "lower_mark_eV": -8.1, "upper_mark_eV": -3.3}, "Eu 4f": {"electrons_per_atom": 7.0, "centre_eV": -0.1, "lower_mark_eV": -0.2, "upper_mark_eV": 0.0}, "C 2p": {"electrons_per_atom": 1.9, "centre_eV": -7.66, "lower_mark_eV": -7.8, "upper_mark_eV": -6.7}, "N 2p": {"electrons_per_atom": 3.8, "centre_eV": -5.84, "lower_mark_eV": -8.3, "upper_mark_eV": -3.6}, "Br 4p": {"electrons_per_atom": 5.5, "centre_eV": -5.1, "lower_mark_eV": -6.1, "upper_mark_eV": -4.3}}, "shares_within_0.3_eV_of_the_valence_band_top_percent": {"Eu 4f": 99, "Eu 5d": 1}, "shares_within_0.3_eV_of_the_conduction_band_bottom_percent": {"Eu 5d": 56, "C 2p": 17, "N 2p": 6, "Eu 4f": 3, "Br 4p": 2, "the rest": 17}, "shares_of_the_highest_filled_state_percent": {"Eu 4f": 96, "N 2p": 2, "Eu 5d": 1, "Br 4p": 1}, "shares_of_the_lowest_empty_state_percent": {"Eu 5d": 63, "C 2p": 21, "N 2p": 6, "Eu 4f": 4, "Br 4p": 1, "the rest": 5}, "other_spins_edge_below_the_valence_band_top_eV": 3.45, "other_spins_edge_above_the_conduction_band_bottom_eV": 0.42, "top_and_bottom_have_opposite_spins": false}, "structure": {"origin_choice": 2, "cell": {"a": 14.504}, "sites": [["Li", "16c", 0, 0, 0], ["Eu", "32e", 0.2781, 0.2781, 0.2781], ["C", "16d", 0.5, 0.5, 0.5], ["N", "32e", 0.4512, 0.4512, 0.4512], ["Br", "48f", 0.3224, 0.125, 0.125]], "relaxed_in": "r²SCAN", "starting_structure": "a calculated one from the Materials Project"}, "ground_state": {"method": "r²SCAN", "program": "our DFT code", "energy_above_hull_meV_per_atom": 0, "magnetic_order": "ferromagnetic"}, "run_times": {"this_property": ["Our DFT code, r²SCAN single point with density of states (36 atoms, 3×3×3 k-mesh, 7×7×7 k-mesh for the density of states, spin-polarised): 74 s on 16 vCPUs (AMD EPYC)."]}}